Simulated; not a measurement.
{"formula": "CaBi2B4O10", "space_group": "P-1", "property": "relaxed structure and formation energy", "method": {"name": "r²SCAN", "program": "dft", "known_error": "On oxides and halides in our tests, it missed measured formation enthalpies by 0.07 eV per atom and volumes by 1% on average. Its competing phases and elements may have used any of our builds. Put on one zero, their energies agreed within 0.13 meV per atom in nine of ten, but about one magnetic run in fifty ended in another state."}, "notes": ["A learned potential took the relaxation's first steps, and DFT finished it. No distortion of lower symmetry was looked for, except any that an order of spins or orbitals brings, so the crystal may be unstable against one.", "The values with spin–orbit coupling rest on a further run, with no atom moved. All the others leave it out. In our tests on four compounds of Pb, formation energies lay 0.12 eV per atom below measured enthalpies on average without the coupling, and 0.03 below with it.", "The hull is built from a list of measured and predicted phases of these elements, in the same method. Most of those were relaxed by a learned potential and then loosely by DFT, which in a few left the potential's cell as it was.", "Without spin–orbit coupling, which lowers free atoms of Tl, Pb, Bi and Po, the cohesive energy is too high.", "A label such as Bi1 counts that element's sites, in the structure's order.", "Our list of phases has no other structure of this formula, so none was compared.", "With spin–orbit coupling a gap in r²SCAN is usually too narrow, so it needn't be nearer the real one than the gap without."], "structure": {"cell": {"a": 6.651, "b": 6.867, "c": 9.566, "alpha": 93.68, "beta": 108.69, "gamma": 100.78}, "sites": [["Ca", "2i", 0.0331, 0.3754, 0.1727], ["Bi", "2i", 0.2613, 0.8694, 0.3286], ["Bi", "2i", 0.3059, 0.4689, 0.6002], ["B", "2i", 0.1473, 0.8826, 0.6331], ["B", "2i", 0.204, 0.1786, 0.8309], ["B", "2i", 0.3891, 0.6998, 0.0627], ["B", "2i", 0.4063, 0.2561, 0.1055], ["O", "2i", 0.0652, 0.3056, 0.7518], ["O", "2i", 0.0728, 0.6775, 0.6074], ["O", "2i", 0.1112, 0.9684, 0.7577], ["O", "2i", 0.1967, 0.6522, 0.0814], ["O", "2i", 0.2181, 0.1856, 0.989], ["O", "2i", 0.2453, 0.988, 0.5479], ["O", "2i", 0.3524, 0.6112, 0.4114], ["O", "2i", 0.3945, 0.6946, 0.918], ["O", "2i", 0.4044, 0.2911, 0.2456], ["O", "2i", 0.4214, 0.2443, 0.8199]], "relaxed_in": "r²SCAN", "before_relaxation": {"source": "a guess, made by putting other elements into another crystal's structure, and relaxing or resizing it with learned potentials", "space_group": "P-1", "cell": {"a": 6.688, "b": 6.86, "c": 9.646, "alpha": 95.24, "beta": 108.25, "gamma": 101.98}, "sites": [["Ca", "2i", 0.032, 0.3682, 0.1675], ["Bi", "2i", 0.2661, 0.8694, 0.3327], ["Bi", "2i", 0.3012, 0.4668, 0.5969], ["B", "2i", 0.1498, 0.8858, 0.6376], ["B", "2i", 0.1997, 0.1934, 0.8303], ["B", "2i", 0.3921, 0.6997, 0.0656], ["B", "2i", 0.407, 0.258, 0.1031], ["O", "2i", 0.0613, 0.3132, 0.75], ["O", "2i", 0.0759, 0.678, 0.6126], ["O", "2i", 0.1102, 0.977, 0.7594], ["O", "2i", 0.2002, 0.6585, 0.0857], ["O", "2i", 0.2145, 0.2085, 0.9877], ["O", "2i", 0.2483, 0.9903, 0.5534], ["O", "2i", 0.3571, 0.6147, 0.4144], ["O", "2i", 0.3953, 0.7114, 0.9226], ["O", "2i", 0.4075, 0.2894, 0.2434], ["O", "2i", 0.4167, 0.2674, 0.8203]]}}, "values": {"formation_energy_eV_per_atom": -2.377, "energy_above_hull_meV_per_atom": 0, "cohesive_energy_eV_per_atom": 5.9, "band_gap_eV": 4.1, "gap_is_direct": false, "least_direct_gap_eV": 4.13, "density_g_per_cm3": 5.45, "volume_Å3_per_atom": 11.85, "magnetic_order": "none", "formation_energy_with_spin_orbit_eV_per_atom": -2.321, "band_gap_with_spin_orbit_eV": 3.47, "least_direct_gap_with_spin_orbit_eV": 3.54, "dimensions_of_bonding": 3, "is_polar": false, "nearest_neighbours_Å": {"B–O": 1.33, "Bi–O": 2.1, "Ca–O": 2.37}, "neighbours": {"Ca": "9 O at 2.37 to 2.83 Å", "Bi1": "5 O (3 at 2.10 to 2.24 and 2 at 2.58 to 2.81 Å) [3 more O at 3.05 to 3.11 Å]", "Bi2": "7 O at 2.19 to 2.69 Å [2 more O at 3.15 to 3.24 Å]", "B1, B3 and B4": "3 O at 1.33 to 1.40 Å", "B2": "4 O at 1.46 to 1.49 Å", "O1 and O2": "1 B at 1.38 to 1.46 Å, 2 Bi (1 at 2.14 to 2.31 and 1 at 2.62 to 2.64 Å) and 1 Ca at 2.45 to 2.53 Å", "O3": "2 B at 1.40 and 1.49 Å (126° apart), 1 Ca at 2.59 Å and 1 Bi at 2.81 Å", "O4": "1 B at 1.33 Å, 2 Ca at 2.37 and 2.39 Å and 1 Bi at 2.58 Å", "O5 and O8": "2 B at 1.36 to 1.48 Å (120 to 124° apart) and 1 Ca at 2.63 to 2.83 Å", "O6": "1 B at 1.36 Å and 1 Bi at 2.24 Å (B–O–Bi 126°)", "O7": "3 Bi (1 at 2.10, 1 at 2.19 and 1 at 2.47 Å, the nearest two 130° apart) and 1 Ca at 2.73 Å", "O9": "1 B at 1.35 Å, 1 Bi at 2.30 Å and 1 Ca at 2.53 Å", "O10": "2 B at 1.36 and 1.47 Å (125° apart) and 1 Bi at 2.69 Å"}, "shortest_distances_of_other_pairs_Å": {"Ca–B": 2.91, "Bi–B": 2.92, "Ca–Bi": 3.47, "Bi–Bi": 3.66, "Ca–Ca": 3.76}, "lowest_mixture_of_other_formulas": [{"formula": "CaB2O4", "space_group": "Pccn", "share_of_atoms": 0.412, "formation_energy_eV_per_atom": -2.935, "structure_is_from": "the Materials Project"}, {"formula": "Bi3B5O12", "space_group": "Pnma", "share_of_atoms": 0.336, "formation_energy_eV_per_atom": -2.15, "structure_is_from": "the Materials Project"}, {"formula": "Bi4O3(BO3)2", "space_group": "P2_1/c", "share_of_atoms": 0.252, "formation_energy_eV_per_atom": -1.764, "structure_is_from": "the Materials Project"}], "energy_above_that_mixture_meV_per_atom": -1}, "notes_on_the_results": {"notes": ["Through its 9 O, Ca shares a face with 1 Bi, edges with 1 Ca, 3 Bi and 3 B, and corners with 2 Bi and 5 B. Through its 5 O, Bi1 shares a face with 1 Ca, an edge with 1 B, and corners with 2 Ca, 3 Bi (Bi–O–Bi 119 to 130°) and 3 B. Through its 7 O, Bi2 shares edges with 3 Ca, 2 Bi and 1 B, and corners with 3 Bi and 4 B. Through its 3 to 4 O, each B shares edges with 0 to 1 Ca and 0 to 2 Bi, and corners with 0 to 3 Ca, 0 to 4 Bi and 1 to 3 B (B–O–B 120 to 126°).", "The formation energy is relative to fcc Ca, rhombohedral Bi, α-rhombohedral B and O₂ molecules.", "The relaxed crystal is itself among the listed phases, one built by analogy with a form of SrBi₂B₄O₁₀.", "No moments survive from a start with parallel spins.", "The band gap is indirect, from Γ to a point near k = (0.36, 0.17, −0.12). The least direct gap lies at a point near k = (0.35, 0.27, −0.15). Here k is in the reciprocal axes of the conventional cell.", "Without spin–orbit coupling, a wide gap in r²SCAN of an oxide of Bi is typically within about 10% of the measured edge of absorption."]}, "run_times": {"relaxation_and_ground_state": ["The learned potential PET-MAD, first guess at the structure, which DFT may not use (34 atoms): 23 s on 4 vCPUs (AMD EPYC).", "r²SCAN single point, 2 runs (34 atoms): 14 s (24 k-points, spin-polarised) and 32 s (120 k-points) on 16 vCPUs (AMD EPYC).", "r²SCAN single point (34 atoms, 18 k-points): 16 s on 4 vCPUs (AMD EPYC).", "r²SCAN relaxation (34 atoms, 24 k-points, 11 steps): 29 s on 16 vCPUs (AMD EPYC).", "r²SCAN single point with band energies, 3 runs (34 atoms, 24 k-points): from 12 s (bands at 30 k-points) to 25 s (bands at 105 k-points) on 16 vCPUs (AMD EPYC), summing to 52 s.", "r²SCAN+SOC single point with band energies, 2 runs (34 atoms, 18 k-points): 35 s (with a search for the band edges over many further k-points) and 36 s (bands at 14 k-points) on 16 vCPUs (AMD EPYC).", "Together these used 55 vCPU-minutes."]}}